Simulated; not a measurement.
{"formula": "SrNi2Ga5", "space_group": "Immm", "property": "relaxed structure and formation energy", "method": {"name": "r²SCAN", "program": "dft", "known_error": "On alloys and other crystals with few anions or none in our tests, it missed measured formation enthalpies by 0.05 eV per atom and volumes by 1.5% on average. Its competing phases and elements may have used any of our builds. Put on one zero, their energies agreed within 0.13 meV per atom in nine of ten, but about one magnetic run in fifty ended in another state."}, "notes": ["A learned potential took the relaxation's first steps, and DFT finished it. No distortion of lower symmetry was looked for, except any that an order of spins or orbitals brings, so the crystal may be unstable against one.", "The hull is built from a list of measured and predicted phases of these elements, in the same method. Most of those were relaxed by a learned potential and then loosely by DFT, which in a few left the potential's cell as it was.", "In our tests the cohesive energies of 22 transition metals missed by 0.4 eV per atom on average, and a compound carries its elements' errors in proportion.", "The states at the Fermi level are averaged over about 0.1 eV.", "A label such as Ga1 counts that element's sites, in the structure's order.", "The formation energy is relative to fcc Sr (ferromagnetic in r²SCAN, unlike the real metal; the moments lower that metal by about 8 meV per Sr atom), ferromagnetic fcc Ni and α-Ga.", "Our list of phases has no other structure of this formula, so none was compared."], "structure": {"cell": {"a": 4.004, "b": 6.945, "c": 9.871}, "sites": [["Sr", "2a", 0, 0, 0], ["Ni", "4j", 0.5, 0, 0.2699], ["Ga", "2d", 0.5, 0, 0.5], ["Ga", "8l", 0, 0.1918, 0.3387]], "relaxed_in": "r²SCAN", "before_relaxation": {"source": "a calculated one, made by putting other elements into a structure from the Materials Project or the Crystallography Open Database and relaxing it with the learned potential PET-OMat", "space_group": "Immm", "cell": {"a": 4.027, "b": 7.043, "c": 9.958}, "sites": [["Sr", "2a", 0, 0, 0], ["Ni", "4j", 0.5, 0, 0.2691], ["Ga", "2d", 0.5, 0, 0.5], ["Ga", "8l", 0, 0.1944, 0.3428]]}}, "values": {"formation_energy_eV_per_atom": -0.464, "energy_above_hull_meV_per_atom": 29, "cohesive_energy_eV_per_atom": 3.63, "band_gap_eV": 0.0, "states_at_fermi_level_per_eV_per_atom": 0.26, "unenhanced_sommerfeld_coefficient_mJ_per_K2_per_mol_of_atoms": 0.61, "density_g_per_cm3": 6.7, "volume_Å3_per_atom": 17.16, "magnetic_order": "none", "dimensions_of_bonding": 3, "is_polar": false, "nearest_neighbours_Å": {"Ni–Ga": 2.27, "Sr–Ni": 3.33}, "neighbours": {"Sr": "4 Ni at 3.33 Å, 14 Ga (8 at 3.34, 2 at 3.47 and 4 at 3.60 Å) and 2 Sr at 4.00 Å", "Ni": "7 Ga (1 at 2.27, 2 at 2.39 and 4 at 2.50 Å) and 2 Sr at 3.33 Å", "Ga1": "2 Ni at 2.27 Å (180° apart), 8 Ga at 2.88 Å and 2 Sr at 3.47 Å", "Ga2": "3 Ni (1 at 2.39 and 2 at 2.50 Å), 6 Ga at 2.66 to 3.18 Å and 3 Sr (2 at 3.34 and 1 at 3.60 Å)"}, "lowest_mixture_of_other_formulas": [{"formula": "Ni2Ga3", "space_group": "P-3m1", "share_of_atoms": 0.625, "formation_energy_eV_per_atom": -0.426, "structure_is_from": "the Materials Project"}, {"formula": "SrGa2", "space_group": "P6/mmm", "share_of_atoms": 0.375, "formation_energy_eV_per_atom": -0.602, "structure_is_from": "the Materials Project"}], "energy_above_that_mixture_meV_per_atom": 29}, "notes_on_the_results": {"notes": ["The relaxed crystal is itself among the listed phases, one from OQMD.", "No lower state came from starting with parallel spins."]}, "run_times": {"relaxation_and_ground_state": ["r²SCAN single point, 5 runs (8 atoms): from 8 s (288 k-points, light settings) to 17 s (640 k-points) on 4 vCPUs (AMD EPYC), summing to 65 s.", "r²SCAN relaxation (8 atoms, 288 k-points, 6 steps): 10 s on 16 vCPUs (AMD EPYC).", "r²SCAN single point with band energies (8 atoms, 320 k-points, bands at 244 k-points): 13 s on 16 vCPUs (AMD EPYC).", "Together these used 10 vCPU-minutes."]}}